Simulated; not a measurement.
{"formula": "SrY2In2", "space_group": "P4/mbm", "property": "Bader charges", "method": {"name": "r²SCAN, with Bader's analysis of the density", "program": "our DFT code", "known_error": "In our tests on over 100 crystals, our DFT code's and VASP's mean charges of an element differed by 0.01 e in the median, and by about 0.3 e at most, in perchlorates, where our DFT code's match a calculation with all the electrons."}, "notes": ["A Bader charge is not an oxidation state: in a salt it's usually smaller, and in an alloy it also counts how the atoms share the space.", "Our own script averages the atoms' charges, and gives any maximum of the density on a bond between two like atoms of a non-metal or metalloid to those atoms.", "Electrons between the atoms, as in an electride, count as an atom's unless the density has a maximum there."], "caution": "The crystal's structure or ground state is in some doubt; see the notes after the results.", "structure": {"cell": {"a": 9.307, "c": 3.479}, "sites": [["Sr", "2a", 0, 0, 0], ["Y", "4g", 0.1255, 0.6255, 0], ["In", "4h", 0.3268, 0.8268, 0.5]], "relaxed_in": "r²SCAN", "starting_structure": "a calculated one from the Alexandria database"}, "values": {"mean_charges_e": {"Sr": 1.21, "Y": 1.3, "In": -1.9}, "mean_basin_volumes_Å3": {"Sr": 23.4, "Y": 20.3, "In": 43.4}}, "ground_state": {"method": "r²SCAN", "program": "our DFT code", "energy_above_hull_meV_per_atom": 110, "magnetic_order": "ferromagnetic", "kind_of_order_is_decided_in_this_method": false}, "notes_on_the_results": {"notes": ["The remaining notes are on the crystal's structure and ground state.", "The magnetic order is undecided, since the lowest states are too close to rank with confidence. DFT often gives a metal weak moments that the real one lacks, so this one's may not be real."]}, "run_times": {"this_property": ["Our DFT code, r²SCAN single point with Bader charges (10 atoms, 288 k-points, spin-polarised): 43 s on 16 vCPUs (Intel Xeon)."]}}